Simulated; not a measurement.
{"formula": "VMn6Al5", "space_group": "Immm", "property": "magnetic moments under pressure", "method": {"name": "r²SCAN, from cells of slightly less and more volume with the shape and atoms relaxed, at 0 K", "program": "dft", "known_error": "In our tests of r²SCAN on three strongly magnetic metals, the net moment's fall with pressure was within 12% of the measured one in two of them, but three times too small in YFe₂, and in 29 crystals whose d ln m/d ln V was 1 or more, another meta-GGA found no magnetic order in half, and typically differed by a factor of two in the rest."}, "notes": ["r²SCAN can give V, Cr or Mn moments that are too large, or that the real metal lacks, and may then make it far too soft. In one test, on ten metals in which a third or more of the atoms were of those elements and had at least 1 μB, three bulk moduli were 24 to 43% below the measured ones, and the rest within 18%.", "The remaining notes are on the crystal's structure and ground state.", "r²SCAN can give a metal moments that are too large, or that the real one lacks, and can choose the wrong order.", "r²SCAN's large moments on Mn made several metals' volumes over 5% too large in our tests."], "structure": {"cell": {"a": 4.292, "b": 6.058, "c": 12.889}, "sites": [["V", "2a", 0, 0, 0], ["Mn", "4h", 0, 0.2524, 0.5], ["Mn", "8l", 0, 0.2492, 0.1669], ["Al", "2d", 0.5, 0, 0.5], ["Al", "4i", 0, 0, 0.3337], ["Al", "4j", 0.5, 0, 0.1647]], "relaxed_in": "r²SCAN", "starting_structure": "a calculated one from the Alexandria database"}, "values": {"log_moment_slope_with_log_volume": 1.05, "hydrostatic_bulk_modulus_GPa": 90.4}, "ground_state": {"method": "r²SCAN", "program": "dft", "energy_above_hull_meV_per_atom": 42, "magnetic_order": "ferrimagnetic"}, "notes_on_the_results": {"notes": ["With 2% less and more volume (steps of 0.02 in ln V), and the shape and atoms relaxed, in the same magnetic order, the pressure changes by +1.84 and −1.77 GPa, which is a bulk modulus of 90.4 GPa. Each 1% of volume changes a by 0.25%, b by 0.50% and c by 0.24%.", "The integral of the spin density's size, which is 2.00 μB per atom, changes by −2.16% when squeezed and by +2.02% when stretched, so d ln m/d ln V is 1.05. The net moment changes by −0.383 and +0.344 μB per formula unit."]}, "run_times": {"this_property": ["r²SCAN relaxation in a fixed cell, 8 runs (12 atoms, 540 k-points, spin-polarised): from 14 s (1 step) to 63 s (4 steps) on 16 vCPUs, summing to 5.2 min."]}}